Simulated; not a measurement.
{"formula": "K2ZnCl4", "space_group": "Pna2_1", "property": "surface energy and band edges", "of": {"face": "(1 1 0)", "termination": "2 Cl, with K at 0.16 Å beneath it as cut"}, "method": {"name": "r²SCAN+rVV10 on a slab, with HSE06 for the band edges that are marked so", "program": "dft", "known_error": "In our tests on ten faces, ionisation energies were on average 0.4 eV off in HSE06 and 0.8 in r²SCAN, and up to 1.1 and 1.7 too low (MgO), and seven faces' affinities 0.3 and 0.4 eV off on average, and up to 0.9 and 1.2; the surface energy is untested."}, "notes": ["The band edges are the crystal's own, and leave out the face's states in the gap.", "The cut breaks 16.9 K–Cl (3.17 to 3.36 Å) bonds per nm², for the two new faces together.", "The slab is bare and stoichiometric. A learned potential (PET-OMat) chose its cut and starting positions, from which r²SCAN+rVV10 relaxed it, with its middle held. A reconstruction may have been missed.", "The remaining notes are on the crystal's structure and ground state.", "The gap of a halide in r²SCAN+rVV10 is typically 25 to 35% too narrow, by our tests."], "caution": "Some of these results are doubtful; see the notes after them.", "values": {"surface_energy_J_per_m2": 0.25, "ionisation_energy_eV": 6.7, "electron_affinity_eV": 1.58, "ionisation_energy_hse06_eV": 7.32, "electron_affinity_hse06_eV": 1.35, "gap_at_face_eV": 4.71, "filled_surface_states_above_valence_top_eV": 0.42, "tensile_surface_stress_averaged_over_directions_N_per_m": 0.0, "outer_atoms_move_out_from_slab_middle_A": {"Cl": {"least": -0.15, "greatest": 0.16}}}, "structure": {"cell": {"a": 8.83, "b": 12.405, "c": 7.012}, "sites": [["K", "4a", 0.0192, 0.1787, 0], ["K", "4a", 0.1156, 0.4304, 0.4989], ["Zn", "4a", 0.2162, 0.0746, 0.4978], ["Cl", "4a", 0.0362, 0.9205, 0.9932], ["Cl", "4a", 0.1766, 0.6534, 0.7417], ["Cl", "4a", 0.1861, 0.4051, 0.9982], ["Cl", "4a", 0.1785, 0.6542, 0.2541]], "relaxed_in": "r²SCAN+rVV10", "starting_structure": "a calculated one from the Materials Project", "slab": {"atoms": 84, "thickness_A": 21.6, "surface_cell": {"a": 7.01, "b": 15.23, "gamma": 90.0}}}, "ground_state": {"method": "r²SCAN+rVV10", "program": "dft", "energy_above_hull_meV_per_atom": 8, "magnetic_order": "none"}, "notes_on_the_results": {"notes": ["Another cut of this face, which the learned potential puts about as low or lower, wasn't calculated to the end or failed a check.", "The remaining notes are on the crystal's structure and ground state.", "The crystal's structure is within 0.1 Å of space group Pnma.", "The crystal lies 8 meV per atom above another structure of this formula, in space group Pna2_1."]}, "run_times": {"this_property": ["The learned potential PET-OMat, first guess at the structure, which DFT may not use (28 atoms): 9 s on 4 vCPUs (AMD EPYC).", "The learned potential PET-OMat, screening and relaxations of candidate slabs, 5 runs: from 2.6 min (at most 128 atoms, 1 face) to 19 min (at most 128 atoms, 14 faces) on 16 vCPUs (AMD EPYC), summing to 37 min.", "r²SCAN+rVV10 relaxation in a fixed cell, 9 runs (6 k-points, cell with vacuum): from 19 s (28 atoms, 5 steps) to 2.9 min (84 atoms, 5 steps) on 16 vCPUs, summing to 11 min.", "r²SCAN+rVV10 single point, 13 runs: from 10 s (28 atoms, 24 k-points) to 50 s (84 atoms, 6 k-points, cell with vacuum) on 16 vCPUs, summing to 6.3 min.", "r²SCAN+rVV10 single point, 3 runs (28 atoms): from 33 s (4 k-points, cell with vacuum) to 35 s (18 k-points) on 4 vCPUs (Intel Xeon), summing to 1.7 min.", "r²SCAN+rVV10 single point with band energies, 4 runs (cell with vacuum): from 78 s (56 atoms, 9 k-points, bands at 20 k-points) to 3.1 min (84 atoms, 6 k-points, bands at 14 k-points) on 16 vCPUs, summing to 8.8 min.", "r²SCAN+rVV10 single point with band energies, 2 runs (28 atoms, bands at 1 k-point): 18 s (8 k-points) and 20 s (12 k-points) on 4 vCPUs (AMD EPYC).", "HSE06 single point (28 atoms, 8 k-points): 21 s on 32 vCPUs (AMD EPYC).", "HSE06 single point, 2 runs (cell with vacuum): 32 s (28 atoms, 4 k-points) and 76 s (56 atoms, 2 k-points) on 16 vCPUs (AMD EPYC).", "Together these used 18 vCPU-hours.", "These runs were for 6 cuts of its faces together."]}}